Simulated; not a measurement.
{"formula": "TaVMn2", "space_group": "P4/mmm", "property": "electric field gradients and quadrupole couplings", "method": {"name": "r²SCAN", "program": "dft", "known_error": "In our tests on 74 crystals, 83 quadrupole couplings of various elements lay typically 10% from the measured ones, and within 25% four times in five, though small ones can be far off."}, "notes": ["The gradients are for atoms at rest. Vzz is the tensor's principal value of largest size. A coupling is the size of eQVzz/h, for the isotope's tabulated quadrupole moment Q (Stone, IAEA, INDC(NDS)-0833, 2021).", "Spin–orbit coupling is left out, which can move the gradients at and beside Ta. In our tests it moved some heavy elements' by next to nothing, and Bi's in Bi₂Se₃ by over half."], "caution": "Some of these results are doubtful; see the notes after them.", "structure": {"cell": {"a": 2.958, "c": 5.909}, "sites": [["Ta", "1a", 0, 0, 0], ["V", "1b", 0, 0, 0.5], ["Mn", "2h", 0.5, 0.5, 0.2628]], "relaxed_in": "r²SCAN", "starting_structure": "a calculated one from the Alexandria database"}, "values": {"sites": {"Ta": {"Vzz_1e21_V_per_m2": 2.37, "asymmetry": 0.0, "isotope": "181Ta", "quadrupole_coupling_size_MHz": 181, "highest_NQR_line_MHz": 38.9}, "V": {"Vzz_1e21_V_per_m2": -0.88, "asymmetry": 0.0, "Vzz_axis": "along c", "isotope": "51V", "quadrupole_coupling_size_MHz": 1.11, "highest_NQR_line_MHz": 0.238}, "Mn": {"Vzz_1e21_V_per_m2": -0.01}}}, "ground_state": {"method": "r²SCAN", "program": "dft", "energy_above_hull_meV_per_atom": 88, "magnetic_order": "none"}, "notes_on_the_results": {"notes": ["By Löwdin's projections, V's d orbitals hold 3.91 electrons, and dxy + dx²−y² − (dxz + dyz)/2 − dz² is −0.02, with z along the axis of Vzz. These counts move charge from anions to cations, so they compare only between sites with like neighbours, and to about 0.03 electron. A positive imbalance makes Vzz more positive, but uneven p orbitals, which aren't counted, often outweigh it.", "At Ta and Mn, a coarser mesh of k-points may change the gradient by up to a quarter, or by 0.04 × 10²¹ V/m² where it is small.", "At Mn the asymmetry comes out as 0.00, and 55Mn's coupling and highest NQR line as 0.059 and 0.018 MHz. Only Vzz is given as a value, and it shows only that the gradient is near zero, since in a metal so small a one may be mostly the k-mesh's noise."]}, "run_times": {"this_property": ["r²SCAN single point with electric field gradients (4 atoms, 18,772 k-points): 16 s on 16 vCPUs (AMD EPYC).", "r²SCAN single point with electric field gradients (4 atoms, 7,744 k-points): 21 s on 4 vCPUs (AMD EPYC).", "r²SCAN single point (4 atoms, 3,872 k-points): 23 s on 4 vCPUs (AMD EPYC).", "Together these used 7.2 vCPU-minutes."]}}